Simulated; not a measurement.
{"formula": "AgTeO4", "space_group": "P2_1/c", "property": "refractive index and optical absorption", "method": {"name": "r²SCAN by independent particles, moved to HSE06's gap, without excitons, local fields, phonons or spin–orbit coupling", "program": "dft", "known_error": "We have no test on magnets, and in our tests on 54 other crystals with direct gaps over 1.2 eV, it missed the refractive index measured below the gap by 3% on average."}, "notes": ["The onsets share the error of HSE06's gap. We have no test on such magnets, and in our tests on 44 magnetic insulators of 3d metals HSE06 missed the measured gap by 0.7 eV on average.", "The remaining notes are on the crystal's structure and ground state.", "r²SCAN can choose the wrong magnetic order, or give one to a crystal that really has none."], "caution": "Some of these results are doubtful; see the notes after them.", "structure": {"cell": {"a": 5.679, "b": 4.829, "c": 5.393, "beta": 105.21}, "sites": [["Ag", "2a", 0, 0, 0], ["Te", "2d", 0.5, 0, 0.5], ["O", "4e", 0.1785, 0.1429, 0.3744], ["O", "4e", 0.3863, 0.6896, 0.2687]], "relaxed_in": "r²SCAN", "starting_structure": "a guess, made by putting other elements into another crystal's structure, and relaxing or resizing it with learned potentials"}, "values": {"refractive_index_at_long_wavelengths": 2.6, "electronic_permittivity": 6.78, "refractive_index_at_589_nm": 4.27, "refractive_index_at_589_nm_by_polarisation": {"along b": 4.42, "at 22° from a": 3.21, "at 38° from c": 5.17}, "birefringence_at_long_wavelengths": 0.493, "birefringence_at_589_nm": 1.962, "abbe_number": null, "onset_of_direct_absorption_at_1_per_μm_eV": 1.94, "onset_above_band_gap_eV": 0.36, "onset_of_direct_absorption_at_10_per_μm_eV": 2.02, "direct_absorption_at_589_nm_per_μm": 83, "efficiency_of_an_ideal_solar_cell_0.5_μm_thick_by_direct_absorption_percent": 20.9}, "ground_state": {"method": "r²SCAN", "program": "dft", "energy_above_hull_meV_per_atom": 0, "magnetic_order": "antiferromagnetic"}, "notes_on_the_results": {"notes": ["Every transition is moved up by 1.37 eV, which makes the least direct gap 1.65 eV, as in HSE06. The band gap in HSE06 is 1.58 eV, and without phonons nothing is absorbed between the two.", "The transition across r²SCAN's least direct gap is forbidden or nearly so: its Kane energy 2|p|²/m is under 0.01 eV. No transition at that point up to 3.0 eV higher has a mean Kane energy of 1 eV.", "Some polarisation reaches 1 per μm at 1.89 eV, and at 1.97 eV all of them do, a spread of 0.08 eV. The first polarisation lies at 40° from a and the last along b, 90° apart. In between, the strongest absorption falls back to 0.96 per μm, at 1.92 eV.", "Up to 9 eV, the mean ε₂, smoothed, has peaks of 16 at 2.1 eV and 5.1 at 4.1 eV.", "Light of 589 nm lies above the direct gap, so the index there is the real part of a complex one, which we haven't tested and which can change fast with the wavelength. The mean index doesn't rise from 656 nm to 486, where it is 3.73 and 1.64, so it has no Abbe number.", "Sunlight (AM1.5G) offers 26.3 mA/cm² above the band gap of 1.58 eV, of which a film 500 nm thick on a mirror, with no reflection at its front, absorbs 17.9 by direct transitions. With only the radiative loss of a perfect absorber with that gap, a film's efficiency would be 20.9%. That is as uncertain as the absorption near the edge.", "The shift exceeds the gap that it corrects, so the strength of the absorption near the edge is uncertain. Where that absorption is strong, the index is uncertain too, even at long wavelengths. In a magnet one shift for all transitions is crude, and those within an ion's own shell, which colour many such crystals, are missing. If p, d or f levels of Te form a band edge, spin–orbit coupling mixes them, which can brighten a weak or forbidden transition, though not one that parity forbids, and can shrink the spread between polarisations.", "The remaining notes are on the crystal's structure and ground state.", "Learned potentials relaxed some other structures of this formula and put them higher, and DFT didn't calculate them, so one may still be lower.", "Without a U, the gap in r²SCAN of a compound with moments on an open d shell can be several times too narrow."]}, "run_times": {"this_property": ["HSE06 single point with band energies (24 atoms, 24 k-points, bands at 5 k-points, spin-polarised): 59 s on 16 vCPUs (AMD EPYC).", "r²SCAN single point with independent-particle optics, 2 runs (24 atoms, 144 k-points, spin-polarised): 26 s (1 k-point for the optics, 28 empty bands) and 18 min (65 empty bands) on 16 vCPUs (AMD EPYC).", "Together these used 5.1 vCPU-hours."]}}